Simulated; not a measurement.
{"formula": "La3Zn2As6", "space_group": "C2/m", "property": "band gap", "method": {"name": "HSE06, without phonons or spin–orbit coupling", "program": "dft", "known_error": "In our tests HSE06 closed several narrow gaps, of up to 0.3 eV, and an optical one of 0.75 eV. A zero can also be false where the real crystal has a lower symmetry."}, "values": {"band_gap_eV": 0.0}, "structure": {"cell": {"a": 21.079, "b": 4.056, "c": 12.24, "beta": 101.16}, "sites": [["La", "4i", 0.113, 0, 0.8668], ["La", "4i", 0.1142, 0, 0.5428], ["La", "4i", 0.1155, 0, 0.2049], ["Zn", "4i", 0.2514, 0, 0.0962], ["Zn", "4i", 0.2515, 0, 0.4039], ["As", "2a", 0, 0, 0], ["As", "2d", 0, 0.5, 0.5], ["As", "4i", 0.002, 0, 0.3344], ["As", "4i", 0.3218, 0, 0.605], ["As", "4i", 0.3223, 0, 0.9434], ["As", "4i", 0.3279, 0, 0.2753], ["As", "4i", 0.4983, 0, 0.833]], "relaxed_in": "r²SCAN", "starting_structure": "a guess, made by putting other elements into another crystal's structure, and relaxing or resizing it with learned potentials"}, "ground_state": {"method": "r²SCAN", "program": "dft", "energy_above_hull_meV_per_atom": 16, "band_gap_eV": 0.0, "magnetic_order": "none"}, "run_times": {"this_property": ["HSE06 single point with band energies (22 atoms, 48 k-points, bands at 9 k-points): 89 s on 32 vCPUs (Intel Xeon)."]}}